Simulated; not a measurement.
{"step": "Si2H6* → SiH3SiH2* + H*", "face": "C54-TiSi₂(111)", "about": "Part of a network of reactions for the thermal atomic layer deposition of TiSi2 on itself. The slab was cut from the crystal at rev-vdW-DF2's lattice (a = 4.805, b = 8.267, c = 8.541 Å), and is 6.9 Å thick, with its lowest 42% of atoms held and Si outermost. In rev-vdW-DF2 it had the lowest surface energy of 26 endings of 9 low-index faces that aren't polar, each in its smallest cell, at chemical potentials midway between those of the film's equilibria with its two neighbouring solids. In rev-vdW-DF2's tests of this slab with Cl, CO and an adatom, a finer k-mesh than the energies' moved an energy of adsorption by up to 0.01 eV (1.1%), a wider cell (where the site was the same) by 0.006 eV (0.5%), and more held layers by 0.04 eV (3.5%), where the percentages are of those energies' mean size. The film is taken to be this form of the crystal, though it may grow in another, or be amorphous.", "method": "Plane-wave PAW DFT in our DFT code. rev-vdW-DF2 made the structures and vibrations, from starts that learned potentials proposed, and r²SCAN+rVV10, optB88-vdW and RPBE are single points on those structures. optB88-vdW is close kin to rev-vdW-DF2, so their agreement shows little, and RPBE has no dispersion, so it binds large fragments too weakly. A star marks what is adsorbed. Each fragment is alone in its cell on a clean face, where a film that grows is crowded and rough. Energies are electronic, with no zero-point energy unless they say so. The slab is Ti24Si48, with its lowest 30 atoms held, in a cell of 1.36 nm² by 25 Å, with a dipole correction. Its k-mesh is 2×2 shifted for structures and 3×3 for energies, which are extrapolated from a Gaussian smearing of 0.2 eV. Each energy had a search for lower electronic states. rev-vdW-DF2's also tested for a magnet, and the other methods have spin only where it found one. Wavenumbers are with the slab held still, so by the reduced mass the stretch of a bond to one of its atoms is too low, by up to about half where that atom is much the lighter. Reactants and products are each at their lowest found, and apart, from runs that aren't among those timed here. For a metal complex that any cycle doses, a whole silane, H2, O2, O3 and N2O, that is only among the forms in which it lands from the gas. Free molecules and solids were relaxed in rev-vdW-DF2 too, in cells and meshes of their own, and each method has one cutoff for them and the slab. Atoms count as bonded within 1.22 times the sum of their covalent radii plus 0.1 Å, and hollows of different stacking aren't told apart.", "search": "The learned potential PET-MAD began 18 scans and 40 guesses with the bonds half made, and refined the lowest, which it also tried at 24 other places. Another learned potential climbed from 32 copies of the lowest tops. DFT tried 4 of the lowest paths, and a lower one may exist. Moves between sites and conformers are taken to be faster than the step. One calculator jumped between all these structures, which is the likely cause of any warning on its trajectory's energy.", "known_errors": ["Against 15 barriers of small molecules on Ru, Rh, Ir and NiAl, derived from measurements (three are those of functionals that match molecular beams, one of them RPBE), the mean absolute error was 0.41 eV (46% of the mean size) in rev-vdW-DF2, 0.50 (55%) in r²SCAN+rVV10, 0.35 (39%) in optB88-vdW and 0.16 (18%) in RPBE. On average rev-vdW-DF2 put the 7 from the gas 0.56 eV (77%) too low, the 5 splittings on the surface 0.29 eV (31%) too low and the 3 recombinations 0.28 eV (22%) too high. In rev-vdW-DF2, 29 differences between them of over 0.2 eV (0.87 on average) were 58% off, and 86% had the right sign. So rev-vdW-DF2 missed our pass mark (0.2 eV and 25%, with differences under 50% off and 85% right in sign). RPBE met it. Trends between faces are barely tested. No measured case had a halogen, a precursor or a large ligand, or was on Mo or a silicide.", "A random 162 steps were searched again on PET-MAD alone, about three times as hard and from another seed. In rev-vdW-DF2 its top was over 0.1 eV lower (about 14% of a typical barrier) in 24, and that much higher in 11. Only 10 of the lower ones were converged saddles that lead to the products, and those were at most 0.5 eV lower.", "As a test of the program alone, VASP made r²SCAN+rVV10 single points on the same structures for 1099 steps of smaller fragments without spin. Its barriers differed from our DFT code's by a mean 0.004 eV (0.6% of their mean size), and by at most 0.03."], "outcome": "The top is a saddle that was converged on DFT's forces, with a negative curvature along its mode. DFT relaxations from its two sides gave the structures before and after it. Those could stop at 0.05 eV/Å, so either may be a shelf and no true minimum.", "top_above_the_reactants_eV": {"rev-vdW-DF2": 0.05, "r²SCAN+rVV10": 0.05, "optB88-vdW": 0.04, "RPBE": 0.0, "range": "0.05 eV, of values near zero (0.01 eV without RPBE)"}, "top_above_the_free_molecule_eV": {"rev-vdW-DF2": -0.53, "r²SCAN+rVV10": -0.56, "optB88-vdW": -0.48, "RPBE": 0.22, "range": "0.78 eV, 174% of their mean size (0.08 eV without RPBE)", "signs": "differ, but only by RPBE's"}, "reaction_energy_eV": {"rev-vdW-DF2": -0.33, "r²SCAN+rVV10": -0.36, "optB88-vdW": -0.34, "RPBE": -0.34, "range": "0.03 eV, 9% of their mean size (0.03 eV without RPBE)", "signs": "agree"}, "rates": {"about": "By transition-state theory, at kT/h over the highest in free energy of the top and the two sides, with no tunnelling, diffusion or count of equivalent paths. Where two fragments meet, a constant is per site, and is to be multiplied by both coverages. The adsorbate's atoms vibrate harmonically on a rigid slab, with imaginary modes and those under 50 cm⁻¹ raised to that, which understates the entropy of what is loosely bound.", "°C": [200, 300, 400], "forward": {"rev-vdW-DF2_zero_point_change_to_the_top_eV": 0.0, "rev-vdW-DF2_prefactor_over_the_top_at_300_°C_per_s": "2.3e+12", "log10_rate_constant_per_s": {"rev-vdW-DF2": [11.8, 11.9, 12.0], "r²SCAN+rVV10": [11.8, 11.9, 12.0], "optB88-vdW": [11.9, 12.0, 12.1], "RPBE": [12.3, 12.3, 12.3], "range": [0.5, 0.4, 0.3], "range_without_RPBE": [0.1, 0.1, 0.1]}}, "backward": {"rev-vdW-DF2_zero_point_change_to_the_top_eV": -0.02, "rev-vdW-DF2_prefactor_over_the_top_at_300_°C_per_s": "4.0e+12", "log10_rate_constant_per_s": {"rev-vdW-DF2": [8.7, 9.4, 9.9], "r²SCAN+rVV10": [8.4, 9.2, 9.7], "optB88-vdW": [8.7, 9.4, 9.9], "RPBE": [9.1, 9.8, 10.2], "range": [0.7, 0.6, 0.5], "range_without_RPBE": [0.3, 0.2, 0.2]}}, "from_the_gas": {"about": "Of an ideal gas that is trapped at every collision, and then either leaves or takes this step, on 15 sites a nm².", "collisions_per_site_and_s_at_10_Pa": [10000.0, 9300.0, 8600.0], "log10_chance_per_collision": {"rev-vdW-DF2": [0.0, -0.1, -0.2], "r²SCAN+rVV10": [0.0, 0.0, -0.1], "optB88-vdW": [0.0, -0.1, -0.4], "RPBE": [-6.2, -5.7, -5.4], "range": [6.2, 5.7, 5.3], "range_without_RPBE": [0.0, 0.1, 0.3]}}}, "in_rev-vdW-DF2": {"apart": {"Si2H6*": "Si to 1 Si and 1 Ti; H to 1 Si and 1 Ti", "H*": "H to 1 Si and 1 Ti", "SiH3SiH2*": "Si to 1 Si and 1 Ti; H to 1 Ti"}, "along_the_path": {"before": {"eV_against_the_top_on_the_structures_mesh": -0.05, "parting_Si1–H3_Å": 1.81, "bonded": "Si to 1 Si and 1 Ti; H to 1 Si and 1 Ti"}, "top": {"eV_against_the_top_on_the_structures_mesh": 0.0, "parting_Si1–H3_Å": 2.24, "bonded": "Si to 1 Si and 1 Ti; H to 1 Si and 1 Ti"}, "after": {"eV_against_the_top_on_the_structures_mesh": -0.08, "parting_Si1–H3_Å": 2.83, "bonded": "Si to 1 Si; H to 1 Si and 1 Ti"}}, "at_the_top": {"bonds_to_the_slab_Å": {"Si1–Si(s)": [2.56], "Si1–Ti(s)": [2.9], "H3–Si(s)": [1.67], "H3–Ti(s)": [1.88]}, "own_bonds_Å": {"Si1–H2": 1.51, "Si1–H4": 1.5, "Si1–Si5": 2.36, "Si5–H6": 1.5, "Si5–H7": 1.5, "Si5–H8": 1.5}, "bader_charge_e": -0.63, "bader_charges_e": {"Si1": 1.22, "H2": -0.62, "H3": -0.57, "H4": -0.63, "Si5": 1.93, "H6": -0.64, "H7": -0.65, "H8": -0.65}, "work_function_eV": {"clean": 4.68, "with_it": 4.7}, "d_band_centre_of_the_bonded_atoms_when_clean_eV": 1.13, "largest_move_of_a_slab_atom_Å": 0.11, "wavenumbers_cm-1": "22i 49 79 108 132 199 293 396 451 463 513 645 676 830 866 907 909 1070 1310 2046 2081 2124 2137 2146", "structure_Å": "Si1 0.00 0.00 1.89; H2 0.92 1.08 2.40; H3 1.70 -0.25 0.45; H4 0.52 -1.28 2.48; Si5 -2.05 0.48 2.96; H6 -1.80 0.56 4.43; H7 -3.09 -0.55 2.70; H8 -2.57 1.81 2.49; Ti(s) 0.61 0.42 -0.92; Si(s) -1.04 -1.32 -0.05; Si(s) 2.54 -1.12 -0.70"}}, "notes": ["In RPBE the reactant lies above the free molecule at this structure, so that method's rates here mean little."], "run_times": ["a search for a fragment's poses with the learned potential PET-MAD (80 atoms): 400 s on 16 vCPUs (AMD EPYC).", "a search for a step's saddles with the learned potential PET-MAD (80 atoms): 643 s on 16 vCPUs (AMD EPYC).", "rev-vdW-DF2 search for a saddle and its ends in our DFT code, with the learned potential PET-MAD choosing the steps, 2 runs (80 atoms): 179 to 1,152 s each on 16 vCPUs (AMD EPYC).", "rev-vdW-DF2 relaxation of a slab in our DFT code (72 atoms): 25 s on 16 vCPUs (AMD EPYC).", "rev-vdW-DF2 single point on a slab in our DFT code, with a search for lower electronic states, 3 runs (72 to 80 atoms): 14 to 277 s each on 16 vCPUs (AMD EPYC).", "r²SCAN+rVV10 single point on a slab in our DFT code, with a search for lower electronic states, 2 runs (72 to 80 atoms): 85 to 93 s each on 16 vCPUs (AMD EPYC).", "optB88-vdW single point on a slab in our DFT code, with a search for lower electronic states, 2 runs (72 to 80 atoms): 27 to 44 s each on 16 vCPUs (AMD EPYC).", "RPBE single point on a slab in our DFT code, with a search for lower electronic states, 2 runs (72 to 80 atoms): 19 to 43 s each on 16 vCPUs (AMD EPYC).", "searches for saddles and their ends with a learned potential, and not DFT (80 atoms): 14 s on one shared H100.", "rev-vdW-DF2 force constants of an adsorbate by finite differences in our DFT code, 2 runs (80 atoms): 228 to 274 s each on 16 vCPUs (AMD EPYC)."]}